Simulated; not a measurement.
{"material": "amorphous SiO₂/largely crystalline HfO₂ with an oxide layer of 75% Nb and 25% Lu", "family": "dipole layers between amorphous silica and largely crystalline hafnia", "design": {"dopant": "Lu", "codopant": "Nb", "share": 75}, "added_cations_1e14_per_cm2": {"Lu": 1.81, "Nb": 5.44}, "method": "Learned potentials made this structure. NEP89 quenched the two films, and PET-MAD relaxed them, and then, with every mass set to 25 u, melted the middle of the stack at 5000 K, held it at 3200 K for 4.5 ps, cooled it to 1400 K in 9 ps and then to 100 K, and relaxed it. r²SCAN at 500 eV (PAW, Γ point, dipole correction) then relaxed it for up to 12 steps, towards 0.12 eV/Å. Atoms tagged 0 stayed where the potentials put them, and those tagged 2 moved as one body. The undoped stacks' and crystalline oxides' values were calculated beforehand in the DFT code, with the same PAW files. A threshold shift is the vacuum step of a blank, which is the same stack with a layer of HfO₂, less this stack's.", "check_against_measurements": "This method missed its check: for six elements, differences between mean shifts were 0.32 V off, where 0.25 was allowed and predicting no change gives 0.44. That supports a large change's direction, and not its size. The other quantities are unchecked. No measured shift was compared for Lu. No measured shift was compared for Nb.", "limits": "There is no silicon channel, gate metal or fixed charge, and the layer was put at the interface by hand. The potentials have no explicit long-range electrostatics. PET-MAD's energies favour large dipoles more than r²SCAN's do, so it probably exaggerates differences between layers. The slab's free faces can set its gap. The melt's height is fixed by an assumed volume for each oxide, which the added thickness mostly repeats.", "note": "This is one small glass. Its step scatters from glass to glass by 0.6 to 1.2 V, depending on the layer, so only the mean of many is a prediction. A state's shares are as the DFT code divides it among the atoms, and another division would give other shares.", "zero_of_the_shifts": "The blank only adds HfO₂ to HfO₂, which should shift nothing, yet its vacuum step lies 0.26 ± 0.05 V from that of the stack with no layer, for an unknown cause. So the zero of these shifts is unsure by about that much, and those from the blank were mostly more negative than the measured ones. This layer's mean shift is negative from the blank and positive from the stack with no layer, so the calculation doesn't show which way it moves a threshold.", "threshold_shift_of_all_cells_V": {"mean": -0.07, "standard_error": 0.066, "cells": 128, "mean_from_the_stack_with_no_layer": 0.194}, "r2SCAN": {"vacuum_step_hafnia_less_silica_eV": -1.174, "slab_gap_eV": 3.619, "highest_filled_state_shares": {"Si": 0.0, "O": 0.95, "Hf": 0.04, "Nb": 0.0, "Lu": 0.0}, "lowest_empty_state_shares": {"Si": 0.0, "O": 0.3, "Hf": 0.04, "Nb": 0.65, "Lu": 0.0}, "threshold_shift_V": -0.231, "largest_force_left_eV_per_angstrom": 0.239, "dopants": {"Lu": {"effective_coordination_number": 5.11, "oxygen_bond_angstrom": 2.168, "share_of_its_oxygens_on_Si": 0.33, "share_of_its_oxygens_on_Hf": 0.33}, "Nb": {"effective_coordination_number": 4.7, "oxygen_bond_angstrom": 1.925, "share_of_its_oxygens_on_Si": 0.04, "share_of_its_oxygens_on_Hf": 0.76}}, "Si_O_Si_bridges": 47, "oxygens_on_one_Si": 3, "O_O_bonds": 0}, "structure_from_the_learned_potentials": {"cell_angstrom": [10.5, 10.5, 30.0], "elements": "Si O Si O O Si Si O Si O O O O Si O Si O O O O Si O Si O O Si Si Si O O O O Si O O Si O O O Si O O O Si O Si O O O O O O O Si Si O O O O O O O Si Si Si O Si O O Si O O O Hf O O O Hf Hf O Hf O O O O O O O O O O Hf O O O Hf O O O Hf O O O O O Hf O O O Hf O Hf O Hf Hf O Hf O O O O O Hf Hf O Hf Hf O O O Hf O Hf Hf O O Hf O O O Hf O Hf Hf Nb O O O O O Lu O O O O Nb O O Nb O O Nb Nb O O O O Lu Nb O", "tags": "00001100011011111111101000011110101011010100110101001100111000000000110012211121221212212221111111212211222122122122121112221111221221122122211111111111111111111111111111", "positions_angstrom": [[4.75, 7.036, 8.837], [2.42, 5.132, 6.091], [0.911, 1.338, 6.356], [9.968, 1.146, 5.587], [8.361, 0.486, 12.162], [7.376, 5.693, 9.513], [4.015, 5.354, 6.469], [6.361, 6.863, 9.047], [9.177, 10.267, 6.02], [10.293, 7.986, 10.138], [5.682, 0.316, 11.989], [8.077, 5.046, 8.19], [10.111, 3.644, 13.54], [4.278, 0.551, 11.198], [6.808, 4.444, 10.405], [0.229, 8.06, 11.718], [3.167, 4.322, 10.426], [9.762, 7.089, 12.598], [4.544, 0.71, 9.601], [2.142, 8.815, 9.504], [1.787, 4.681, 9.617], [4.184, 5.686, 8.078], [2.944, 8.375, 10.842], [8.884, 2.545, 8.302], [4.571, 6.675, 5.681], [6.017, 2.934, 6.444], [1.333, 4.062, 6.685], [7.003, 1.152, 11.606], [1.824, 7.674, 11.833], [7.39, 5.998, 15.445], [3.436, 9.729, 11.55], [9.097, 10.41, 7.66], [0.124, 3.359, 11.999], [2.568, 8.235, 5.7], [3.554, 1.912, 11.653], [8.727, 3.839, 7.329], [0.053, 9.603, 12.164], [7.036, 1.241, 9.969], [7.56, 3.459, 6.239], [8.232, 6.594, 12.268], [10.188, 4.301, 6.692], [6.8, 2.621, 12.284], [1.618, 2.688, 5.85], [0.97, 7.788, 9.053], [1.505, 6.244, 9.24], [9.889, 0.463, 11.618], [4.386, 8.223, 7.777], [9.335, 0.533, 20.75], [6.209, 0.022, 7.696], [9.869, 0.617, 10.032], [0.701, 8.116, 7.518], [10.209, 9.089, 5.5], [0.65, 4.151, 10.64], [3.283, 3.506, 11.82], [6.171, 10.5, 6.066], [0.667, 1.459, 7.956], [8.225, 6.494, 10.653], [4.34, 4.185, 12.85], [4.123, 7.377, 10.313], [5.818, 1.536, 5.605], [7.659, 10.104, 5.49], [1.819, 3.884, 8.206], [4.148, 8.184, 6.154], [5.887, 1.155, 8.806], [1.2, 8.951, 6.214], [4.926, 4.071, 6.052], [9.696, 1.158, 8.546], [5.078, 9.391, 5.565], [9.08, 3.252, 11.28], [7.651, 3.851, 11.672], [1.77, 10.483, 6.226], [5.759, 2.565, 8.015], [3.748, 2.675, 20.155], [4.306, 2.486, 24.086], [0.306, 9.49, 22.497], [5.274, 1.52, 18.199], [2.34, 1.324, 18.171], [5.742, 9.47, 20.417], [6.972, 7.736, 22.983], [9.49, 8.007, 19.998], [4.308, 5.985, 24.084], [3.163, 0.737, 24.507], [0.088, 2.623, 19.217], [5.605, 7.735, 24.455], [0.151, 0.038, 15.32], [0.308, 5.988, 22.497], [5.556, 9.489, 22.499], [1.907, 3.6, 12.736], [0.353, 4.236, 24.452], [8.082, 2.486, 22.694], [8.084, 5.987, 22.692], [6.166, 4.956, 17.04], [6.858, 7.721, 20.79], [6.696, 8.914, 15.784], [6.638, 4.141, 20.937], [5.914, 5.922, 20.221], [7.652, 3.678, 16.728], [1.581, 0.769, 20.794], [8.412, 4.237, 24.505], [0.249, 5.73, 20.46], [5.553, 2.488, 22.498], [3.164, 7.738, 24.506], [9.332, 8.228, 16.981], [1.572, 7.786, 20.768], [0.303, 2.486, 22.494], [9.558, 2.486, 24.082], [3.162, 4.237, 24.51], [5.376, 4.392, 18.789], [5.604, 4.236, 24.454], [9.56, 9.486, 24.085], [6.455, 0.78, 20.844], [9.557, 5.986, 24.082], [0.356, 0.738, 24.454], [3.345, 4.218, 14.561], [1.721, 4.237, 22.981], [2.834, 9.488, 22.695], [3.714, 2.236, 17.006], [5.556, 5.986, 22.498], [5.128, 6.54, 16.242], [7.824, 2.393, 19.122], [1.574, 4.282, 20.781], [8.414, 0.739, 24.509], [4.308, 9.487, 24.084], [6.971, 0.737, 22.984], [2.643, 5.853, 15.403], [0.137, 9.65, 20.389], [8.149, 7.951, 18.585], [6.754, 9.384, 18.618], [2.831, 2.488, 22.696], [2.835, 5.986, 22.695], [5.708, 2.551, 20.022], [5.604, 0.738, 24.456], [1.72, 0.736, 22.98], [2.918, 8.231, 19.231], [0.169, 5.19, 15.91], [8.083, 9.487, 22.701], [1.723, 7.737, 22.981], [2.678, 6.805, 17.732], [8.414, 7.734, 24.509], [0.355, 7.738, 24.453], [6.97, 4.237, 22.981], [7.355, 0.914, 16.493], [5.669, 10.346, 16.986], [9.216, 2.544, 20.606], [1.955, 2.298, 19.688], [7.099, 6.281, 18.491], [7.917, 5.048, 12.799], [0.243, 5.915, 18.483], [4.372, 7.091, 19.977], [0.342, 1.656, 12.22], [8.931, 4.455, 15.126], [9.773, 2.547, 16.022], [9.263, 4.557, 20.736], [4.337, 0.749, 15.898], [4.719, 3.824, 15.988], [8.581, 1.895, 17.365], [1.188, 9.294, 18.562], [1.69, 8.514, 15.903], [1.453, 5.356, 17.2], [3.949, 9.796, 19.85], [4.419, 7.979, 14.383], [0.188, 9.506, 16.831], [6.272, 7.454, 14.837], [7.152, 7.496, 13.07], [4.129, 8.853, 17.286], [2.308, 3.832, 17.803], [9.659, 0.333, 17.864], [0.63, 1.927, 14.529], [3.366, 7.702, 15.97], [2.439, 2.639, 15.305]]}, "structure_after_r2SCAN": {"cell_angstrom": [10.5, 10.5, 30.0], "elements": "Si O Si O O Si Si O Si O O O O Si O Si O O O O Si O Si O O Si Si Si O O O O Si O O Si O O O Si O O O Si O Si O O O O O O O Si Si O O O O O O O Si Si Si O Si O O Si O O O Hf O O O Hf Hf O Hf O O O O O O O O O O Hf O O O Hf O O O Hf O O O O O Hf O O O Hf O Hf O Hf Hf O Hf O O O O O Hf Hf O Hf Hf O O O Hf O Hf Hf O O Hf O O O Hf O Hf Hf Nb O O O O O Lu O O O O Nb O O Nb O O Nb Nb O O O O Lu Nb O", "tags": "00001100011011111111101000011110101011010100110101001100111000000000110012211121221212212221111111212211222122122122121112221111221221122122211111111111111111111111111111", "positions_angstrom": [[4.75, 7.036, 8.837], [2.42, 5.132, 6.091], [0.911, 1.338, 6.356], [9.968, 1.146, 5.587], [8.352, 0.554, 12.178], [7.383, 5.701, 9.492], [4.015, 5.354, 6.469], [6.361, 6.863, 9.047], [9.177, 10.267, 6.02], [10.314, 8.038, 10.146], [5.693, 0.355, 11.994], [8.077, 5.046, 8.19], [10.169, 3.921, 13.445], [4.293, 0.597, 11.203], [6.769, 4.506, 10.413], [0.257, 8.126, 11.72], [3.138, 4.334, 10.366], [9.807, 7.099, 12.57], [4.542, 0.726, 9.601], [2.144, 8.83, 9.484], [1.769, 4.709, 9.583], [4.184, 5.686, 8.078], [2.957, 8.427, 10.822], [8.884, 2.545, 8.302], [4.571, 6.675, 5.681], [6.017, 2.934, 6.444], [1.333, 4.062, 6.685], [6.999, 1.215, 11.611], [1.846, 7.732, 11.83], [7.83, 6.645, 15.266], [3.429, 9.783, 11.536], [9.097, 10.41, 7.66], [0.111, 3.463, 11.916], [2.568, 8.235, 5.7], [3.619, 1.975, 11.675], [8.727, 3.839, 7.329], [0.043, 9.66, 12.177], [7.03, 1.274, 9.971], [7.56, 3.459, 6.239], [8.268, 6.686, 12.155], [10.188, 4.301, 6.692], [6.77, 2.689, 12.282], [1.618, 2.688, 5.85], [0.97, 7.788, 9.053], [1.522, 6.268, 9.201], [9.883, 0.54, 11.651], [4.386, 8.223, 7.777], [9.651, 1.322, 20.666], [6.209, 0.022, 7.696], [9.861, 0.657, 10.052], [0.701, 8.116, 7.518], [10.209, 9.089, 5.5], [0.555, 4.241, 10.529], [3.275, 3.558, 11.778], [6.171, 10.5, 6.066], [0.667, 1.459, 7.956], [8.32, 6.489, 10.557], [4.366, 4.382, 12.642], [4.128, 7.409, 10.309], [5.818, 1.536, 5.605], [7.659, 10.104, 5.49], [1.819, 3.884, 8.206], [4.148, 8.184, 6.154], [5.887, 1.155, 8.806], [1.2, 8.951, 6.214], [4.926, 4.071, 6.052], [9.696, 1.158, 8.546], [5.078, 9.391, 5.565], [9.033, 3.346, 11.294], [7.608, 3.937, 11.693], [1.77, 10.483, 6.226], [5.759, 2.565, 8.015], [4.142, 3.327, 19.83], [4.672, 3.158, 23.837], [0.671, 10.162, 22.248], [5.758, 2.17, 18.012], [2.68, 2.02, 17.926], [6.019, 10.073, 20.166], [7.337, 8.408, 22.734], [9.945, 8.703, 19.851], [4.674, 6.656, 23.836], [3.528, 1.408, 24.259], [0.39, 3.238, 18.922], [5.97, 8.406, 24.206], [0.481, 0.677, 15.315], [0.673, 6.66, 22.248], [5.922, 10.16, 22.25], [1.851, 3.611, 12.574], [0.718, 4.908, 24.203], [8.447, 3.158, 22.445], [8.45, 6.658, 22.443], [6.672, 5.619, 16.885], [7.31, 8.387, 20.538], [7.114, 9.624, 15.42], [7.053, 4.807, 20.706], [6.317, 6.585, 19.995], [8.138, 4.328, 16.645], [1.921, 1.481, 20.543], [8.778, 4.908, 24.256], [0.674, 6.504, 20.196], [5.919, 3.159, 22.25], [3.53, 8.409, 24.258], [9.628, 8.834, 16.851], [2.014, 8.335, 20.543], [0.668, 3.157, 22.246], [9.923, 3.157, 23.833], [3.527, 4.909, 24.261], [5.763, 5.114, 18.596], [5.969, 4.907, 24.206], [9.926, 10.157, 23.837], [6.781, 1.399, 20.604], [9.922, 6.657, 23.834], [0.721, 1.409, 24.205], [3.911, 4.823, 14.491], [2.086, 4.908, 22.732], [3.2, 10.159, 22.446], [4.189, 2.877, 16.901], [5.922, 6.658, 22.249], [5.574, 7.197, 16.056], [8.234, 3.055, 18.983], [1.912, 4.925, 20.507], [8.78, 1.41, 24.261], [4.674, 10.158, 23.835], [7.336, 1.408, 22.735], [3.112, 6.465, 15.223], [0.411, 10.505, 20.09], [8.514, 8.632, 18.523], [7.08, 10.022, 18.383], [3.197, 3.159, 22.448], [3.2, 6.657, 22.446], [6.143, 3.172, 19.833], [5.97, 1.41, 24.208], [2.086, 1.407, 22.731], [3.284, 8.874, 19.04], [0.645, 5.829, 15.638], [8.448, 10.158, 22.452], [2.088, 8.408, 22.732], [3.201, 7.437, 17.54], [8.779, 8.405, 24.26], [0.72, 8.409, 24.204], [7.336, 4.908, 22.732], [7.95, 1.562, 16.415], [6.223, 11.034, 16.718], [9.635, 3.337, 20.44], [2.338, 3.024, 19.442], [7.541, 6.937, 18.317], [7.834, 5.2, 12.765], [0.732, 6.677, 18.222], [4.879, 7.938, 19.822], [0.295, 1.768, 12.218], [9.352, 5.058, 15.019], [10.344, 3.228, 16.058], [9.652, 5.344, 20.417], [4.8, 1.457, 15.727], [5.266, 4.434, 15.85], [9.184, 2.518, 17.358], [1.617, 9.919, 18.351], [2.014, 9.028, 15.761], [1.912, 6.033, 16.948], [4.249, 10.492, 19.599], [4.8, 8.562, 14.184], [0.559, 10.012, 16.7], [6.657, 8.065, 14.634], [7.261, 7.771, 12.789], [4.565, 9.562, 17.014], [2.727, 4.538, 17.664], [10.05, 0.798, 17.996], [1.048, 2.527, 14.456], [3.792, 8.376, 15.799], [2.881, 3.365, 15.202]]}, "run_times": ["melt and quench of 2 cells with the learned potential PET-MAD, 64 runs (170 atoms): 2,197 to 5,024 s each on 4 vCPUs (AMD EPYC, Intel Xeon).", "r²SCAN relaxation, 128 runs (170 atoms): 110 to 1,292 s each on 16 vCPUs (AMD EPYC, Intel Xeon).", "HSE06 single point, 4 runs (170 atoms): 473 to 808 s each on 16 vCPUs (AMD EPYC, Intel Xeon)."]}